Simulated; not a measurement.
{"formula": "Na5Hf2F13", "space_group": "C2/m", "property": "refractive index and optical absorption", "method": {"name": "r²SCAN by independent particles, moved to HSE06's gap, without excitons, local fields, phonons or spin–orbit coupling", "program": "dft", "known_error": "In our tests on 54 crystals with direct gaps over 1.2 eV, it missed the refractive index measured below the gap by 3% on average, while Abbe numbers were about a quarter too high, and absorption near the edge was often only half the measured."}, "notes": ["The onsets rest on HSE06's gap, which is too narrow in such halides, and leave out excitons, which lower a real edge and so take back part of that error. In our tests on five, that gap lay from 1.5 eV under the measured edge of absorption to 0.3 above it.", "The remaining notes are on the crystal's structure and ground state.", "The gap of a halide in r²SCAN is typically 25 to 35% too narrow, by our tests."], "structure": {"cell": {"a": 11.526, "b": 5.476, "c": 8.376, "beta": 97.25}, "sites": [["Na", "2a", 0, 0, 0], ["Na", "4i", 0.164, 0, 0.4278], ["Na", "4i", 0.2777, 0, 0.8456], ["Hf", "4i", 0.4268, 0, 0.2558], ["F", "2d", 0, 0.5, 0.5], ["F", "8j", 0.0619, 0.2618, 0.2498], ["F", "8j", 0.1337, 0.2741, 0.9303], ["F", "8j", 0.1814, 0.2624, 0.6429]], "relaxed_in": "r²SCAN", "starting_structure": "a measured one from the Crystallography Open Database"}, "values": {"refractive_index_at_long_wavelengths": 1.43, "electronic_permittivity": 2.04, "refractive_index_at_589_nm": 1.44, "birefringence_at_long_wavelengths": 0.009, "birefringence_at_589_nm": 0.01, "abbe_number": 95, "onset_of_direct_absorption_at_1_per_μm_eV": 9.44, "onset_above_band_gap_eV": 0.42, "onset_of_direct_absorption_at_10_per_μm_eV": 9.73, "direct_absorption_at_589_nm_per_μm": 0, "efficiency_of_an_ideal_solar_cell_0.5_μm_thick_by_direct_absorption_percent": 0.0}, "ground_state": {"method": "r²SCAN", "program": "dft", "energy_above_hull_meV_per_atom": 0, "magnetic_order": "none"}, "notes_on_the_results": {"notes": ["Every transition is moved up by 1.43 eV, which makes the least direct gap 9.04 eV, as in HSE06. That is also its band gap, to within 0.02 eV.", "The transition across r²SCAN's least direct gap, at Γ, is weak: its Kane energy 2|p|²/m is 0.02 eV, as a mean over polarisations. The first transition at that point whose mean Kane energy is 1 eV or more lies 0.40 eV higher.", "Direct absorption that is under 1 per μm, but can still matter in a thick piece, begins at the least direct gap of 9.04 eV.", "Some polarisation reaches 1 per μm at 9.42 eV, and at 9.56 eV all of them do, a spread of 0.14 eV. The first polarisation lies along b and the last at 32° from a, 90° apart.", "Up to 16 eV, the mean ε₂, smoothed, has peaks of 2.2 at 10.8 eV and 2.5 at 13.5 eV."]}, "run_times": {"this_property": ["HSE06 single point with band energies (20 atoms, 30 k-points, bands at 5 k-points): 22 s on 16 vCPUs (AMD EPYC).", "r²SCAN single point with independent-particle optics, 2 runs (20 atoms, 72 k-points): 25 s (1 k-point for the optics, 57 empty bands) and 15 min (80 empty bands) on 4 vCPUs (AMD EPYC).", "Together these used 68 vCPU-minutes."]}}